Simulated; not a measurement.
{"defect": "a vacancy of O", "passivant": "H", "place": "5.6 Å into the amorphous SiO₂ from interface 1, strained Si₀.₅Ge₀.₅(001) under SiO₂", "stack": "SiO₂ on strained Si₀.₅Ge₀.₅(001)", "series": ["the passivants of one O vacancy (at O153, a vacancy of O) in a stack of SiO₂ on strained Si₀.₅Ge₀.₅(001), by the passivant", "H at the O vacancy of amorphous SiO₂ in a stack of SiO₂ on strained Si₀.₅Ge₀.₅(001), by its depth at interface 1, strained Si₀.₅Ge₀.₅(001) under SiO₂", "H, at the vacancy that O153 leaves in a stack of SiO₂ on Si(001) (model 3), and in stacks of the same bonding, by the channel's share of Ge"], "model": "The clean cell has 208 atoms and is 10.9 × 10.9 Å in the plane. It repeats 18 Å of Si₀.₅Ge₀.₅ and 12 Å of amorphous SiO₂, with no vacuum. In the plane the Si₀.₅Ge₀.₅ has r²SCAN's lattice constant of Si (a = 5.444 Å). The alloy is ordered, but its atoms that bond to the film's anions are all Si, and so are those that bear H. Its band edges are those of a 16-atom cell, which in r²SCAN lay within 0.06 eV (about 10% of the gap) of the mean of six random 64-atom ones. The film is one small, fully bonded network of about 2.2 g/cm³, which stands in for the glass. The channel's atoms with one, two and three bonds to O number 2, 5 and 2 at interface 1, and 2, 5 and 0 at interface 2. The cell has the bonds of a model of SiO₂ on Si(001). That is one of 48 networks that were annealed by switching bonds under a model of springs, with six H atoms on chosen sorts of site. The learned potential PET-MAD relaxed the lowest, and r²SCAN chose among eight for a low energy, a clean gap, a small field in the channel and a usual density. The cell was aged until 47 anneals and pushes with PET-MAD proposed nothing that r²SCAN put 0.01 eV lower. r²SCAN then relaxed its atoms and its period. A real interface has many local structures, and this is only one. The disorder of so small a cell leaves a built-in field of about 0.5 V/nm in the film, in HSE06, which shifts its levels with depth.", "method": "Plane-wave PAW DFT in our DFT code, with waves that fade out about a cutoff of 510 eV and end at 561, the one k-point (¼, ¼, ¼) and 0.01 eV of Gaussian smearing. The meta-GGA r²SCAN and the screened hybrid HSE06 each relaxed all the atoms, at a fixed lattice. The learned potential PET-MAD, which knows no charge, relaxed 48 starts of the bare defect and 46 with the passivant, and proposed their forms. Rough neutral single points, and then the relaxed states' orbitals, suggested which charges could be stable with the Fermi level between about -1.6 and 2.5 eV on HSE06's scale below. No charge past ±4 was tried, nor past ±2 in a cell that differs from the clean one only by an O atom or an added H. r²SCAN relaxed the likeliest forms, and any that were built by rule, with the charge +2, +1 or 0 when bare and +1, 0 or −1 with the passivant. In each charge that the bare defect or the passivated one held, it also relaxed any new form among the lowest two that another learned potential found from those forms and 32 or more distortions. For the bare and the passivated defect that search had two rounds, whose starts and forms are counted together, repeats included. The second had more and other distortions, and handed up to twice as many forms to r²SCAN. In the end each charge's Gaussian was moved across the layers from the defect's centre, by its fitted dipole over that charge and by 4 Å at most. The dipole was fitted again there, and that correction is the one used unless it gave a lower energy. The forms were then ranked again. HSE06 relaxed the lowest of them, and further starts. Each charge's lowest state was then solved again with a free spin and a search for lower electronic states. A charge counts only if it stays at the defect, and its periodic images are removed by this study's own solution of Komsa and Pasquarello's model for layered dielectrics. The single points are only of the charges that HSE06 holds. So small a cell can't show a shallow level. A layer's band edges are calculated apart, in the same functional on a k-mesh, and lined up by the potential at its inner atoms. They are the bulk material's, and lack a thin layer's confinement, though a monolayer's are those of the lone sheet. A crystal's have r²SCAN's shift from spin–orbit coupling, which nothing else has, and a glass's lie in the tails of its bands. No energy has vibrations or temperature.", "known_errors": "Against 10 measured activation energies of H₂'s reaction with dangling bonds and of the H's loss, with zero-point terms, HSE06 was 0.35 eV off on average (16% of their size). That missed our marks, but beat predicting no change between like cases. The others' mean misses were: HISS 0.36 eV (17%), r²SCAN 0.39 eV (18%). At the Si and Ge of a channel, its barriers counted from H₂ in the gas were on average 0.33 eV too low (21%), and its energies to free an H atom 0.48 eV too high (18%). Some of the measured barriers count from H₂ dissolved in the oxide, which could move that first error by 0.1 eV (6%) either way. Those are all in Si, SiGe, SiC or SiO₂, and no other material's, passivant's or step's energy was checked. r²SCAN's anharmonic X–H stretches were on average 2.6% from 12 measured ones, some of them on free surfaces. That failed our check, as it did no better between like cases than predicting no change. Against 10 measured levels of dangling bonds at Si and SiC under SiO₂, HSE06 was 0.58 eV off on average (28% of the gap). That failed our check, as it did no better between like cases than predicting no change. On Si its +1/0 levels were on average 0.31 eV too low (28%), and its 0/−1 levels 0.13 eV too high (12%). On SiC those of a C adatom over a second-layer C, which may not be the measured centre, were 2.01 eV too high (62%). Against 46 measured levels of main-group defects in bulk crystals, placed in the middle of such stacks' channels, HSE06 gave a value for 43, and was 0.13 eV off on average (7% of the gap). That missed our marks, but beat predicting no change between like cases. Against 24 measured levels of transition metals placed likewise, HSE06 was 0.18 eV off on average (13% of the gap). That passed our check. Against 9 measured levels in insulators, which are less surely assigned, HSE06 gave a value for 7, and was 0.54 eV off on average (8% of the insulator's calculated gap), mostly too low. That missed our marks, but beat predicting no change between like cases. Against 36 measured valence offsets at insulators, HSE06 was 0.73 eV off on average (36% of their size), mostly too low. That missed our marks, but beat predicting no change between like cases. HSE06's isotropic hyperfine couplings were a median of 22% from 9 measured ones. That missed our marks, but beat predicting no change between like cases. This stack's HSE06 barrier for electrons from Si₀.₅Ge₀.₅ into amorphous SiO₂, as a mean over its interfaces, is 0.70 eV (23%) under one laboratory's measurement. A 4×4 k-mesh moved r²SCAN's formation energies of seven defects by up to 0.03 eV (about 1%) in a stack on Si that is 12 Å wide, and a Si vacancy's by 0.18 eV (about 5%) in one of 11 Å. The search for forms had one round unless the method says two, and it can miss a lower one, above all in a glass. After one round, a harder search put some charge over 0.1 eV lower in r²SCAN in 18 of 70 random defects, by 0.55 eV on average (19% of those formation energies) and up to 1.3. After two, a third round did so in 8 of 50 others, by 0.47 eV on average (23% of those formation energies) and up to 1.0. A state with fewer than two unpaired electrons had our DFT code's light search for lower electronic states, and its standard one lowered none of 180 such states. In 139 defects, VASP's r²SCAN levels on the same structures differed by 0.02 eV on average (0.8% of the first layer's HSE06 gap). In 73 cases drawn at random, a wider search from another seed found a passivated form over 0.1 eV lower in r²SCAN for 21, by up to 3.44 eV (74% of its binding energy). In 69 cases, VASP's r²SCAN binding energy on the same structures differed by 0.03 eV on average (0.5%).", "notes": ["The lone interstitial: In HSE06's charge +1 it brings the new bond O180–H209. In HSE06's charge −1 it brings the new bond Si136–H209.", "Bare: Other charges were tried only in r²SCAN, which gave none that HSE06 took up. This cell can't show a shallow level.", "Bare: The defect may have further levels in its own layer's wider gap, since a charge whose orbital lies in the bands of Si₀.₅Ge₀.₅ can't be kept on it here.", "With the passivant: The defect may have further levels in its own layer's wider gap, since a charge whose orbital lies in the bands of Si₀.₅Ge₀.₅ can't be kept on it here.", "With the passivant: At a level outside the gap of Si₀.₅Ge₀.₅, one of the two charges would in time give its carrier to those bands. It stays at the defect here, since this thin cell's gap is wider or its own atoms hold it."], "conventions": "Edges, levels and orbitals count from each functional's own valence edge of Si₀.₅Ge₀.₅, where that layer comes nearest to the bare defect, though a lone interstitial inside that layer counts from the edge at its own place. A built-in field makes that edge vary with depth, which moves any energy that changes the charge. A binding energy is what it takes to remove the passivant, and a reaction energy is negative where passivation gives energy off. An energy at an edge or at mid-gap has the Fermi level there in Si₀.₅Ge₀.₅, and each defect in its lowest held charge. Atoms keep their numbers in the clean stack, added ones follow those, and z runs across the layers. Each near atom is at its periodic image nearest the defect, so a bond may cross the cell's edge. An IAO charge is an atom's charge in our DFT code's intrinsic atomic orbitals.", "band_edges_eV": {"HSE06": {"Si₀.₅Ge₀.₅": {"valence": 0.0, "conduction": 0.74}, "amorphous SiO₂": {"valence": -4.33, "conduction": 3.14}}, "HISS": {"Si₀.₅Ge₀.₅": {"valence": 0.0, "conduction": 0.98}, "amorphous SiO₂": {"valence": -4.87, "conduction": 3.67}}, "TASK": {"Si₀.₅Ge₀.₅": {"valence": 0.0, "conduction": 0.72}, "amorphous SiO₂": {"valence": -4.12, "conduction": 4.37}}, "r²SCAN": {"Si₀.₅Ge₀.₅": {"valence": 0.0, "conduction": 0.42}, "amorphous SiO₂": {"valence": -3.71, "conduction": 2.66}}, "G₀W₀ from HSE06, in the bulk crystal, on HSE06's scale, with no like correction to the defect's levels": {"known_error": "G₀W₀'s edges aren't shown to be better than the hybrids'. It has no vertex terms or vibrations, its gap of Si is 1.41 eV, or 26% over the 1.12 measured at room temperature, and a start from r²SCAN made seven crystals' gaps 6 to 15% narrower.", "Si₀.₅Ge₀.₅": {"valence": -0.55, "conduction": 0.43}}}, "binding_energy_eV": {"against a free H atom": {"with both in charge 0": {"HSE06": 1.69, "HISS": 2.03, "r²SCAN": 1.81}, "at the valence edge": {"HSE06": 1.82, "HISS": 2.28, "r²SCAN": 1.81}, "at mid-gap": {"HSE06": 1.69, "HISS": 2.03, "r²SCAN": 1.81}, "at the conduction edge": {"HSE06": 1.69, "HISS": 2.03, "r²SCAN": 1.81}}, "against interstitial H, as found at one place 5.4 Å into the amorphous SiO₂": {"at the valence edge, where HSE06 gives that the charge +1": {"r²SCAN": 1.09}, "at mid-gap, where HSE06 gives that the charge +1": {"HSE06": 1.12, "r²SCAN": 1.17}, "at the conduction edge, where HSE06 gives that the charge −1": {"HSE06": 0.89, "r²SCAN": 0.96}}}, "reaction_energy_at_mid-gap_eV": {"exchanging atoms with H₂ molecules": {"HSE06": 0.57, "HISS": 0.23, "r²SCAN": 0.52}}, "effect on the gap of Si₀.₅Ge₀.₅": {"bare, it is neutral across the gap; with the passivant, it has a deep level in the gap": ["HSE06", "HISS"], "bare, it is neutral across the gap; with the passivant, it is neutral across the gap": ["TASK", "r²SCAN"]}, "lowest_held_charges_as_the_Fermi_level_rises_through_that_gap": {"bare": {"HSE06": ["0"], "HISS": ["0"], "TASK": ["0"], "r²SCAN": ["0"]}, "passivated": {"HSE06": ["+1", "0"], "HISS": ["+1", "0"], "TASK": ["0"], "r²SCAN": ["0"]}}, "charge_transition_levels_eV": {"bare": "No deep level was found.", "passivated": {"+1/0": {"r²SCAN": -0.15}, "0/−1": {"HSE06": 1.25, "HISS": 1.77, "TASK": 0.92, "r²SCAN": 1.0}}}, "agreement_of_the_functionals": {"spread_of_the_binding_energy_at_mid-gap": "0.34 eV, or 20% of HSE06's binding energy", "all_give_the_reaction_with_the_elements_one_sign": true}, "bare_at_mid-gap_in_HSE06": [{"charge": "0", "net_spin_moment_mu_B": 0, "atoms": [{"atom": "Si118", "bonds_angstrom": {"O176": 1.612, "O194": 1.645, "O159": 1.651, "Si137": 2.517}, "bond_angles_degrees": [105.7, 105.9, 107.3, 107.7, 107.9, 121.7], "iao_charge": 1.4, "iao_charge_in_the_clean_stack": 1.86}, {"atom": "Si137", "bonds_angstrom": {"O198": 1.631, "O193": 1.637, "O201": 1.647, "Si118": 2.517}, "bond_angles_degrees": [102.2, 102.6, 109.5, 109.5, 112.8, 120.2], "iao_charge": 1.4, "iao_charge_in_the_clean_stack": 1.85}], "distances_across_the_defect_angstrom": {"Si118–Si137": 2.52}, "new_bonds_angstrom": {"Si118–Si137": 2.52}, "largest_move_of_a_host_atom_angstrom": {"within 5 Å": 0.42, "beyond": 0.4}, "included_correction_for_periodic_images_eV": 0.0}], "passivated_in_HSE06": [{"charge": "+1", "net_spin_moment_mu_B": 0, "atoms": [{"atom": "H209", "bonds_angstrom": {"Si118": 1.468}, "iao_charge": -0.19}, {"atom": "Si118", "bonds_angstrom": {"H209": 1.468, "O176": 1.606, "O194": 1.626, "O159": 1.632}, "bond_angles_degrees": [107.6, 108.4, 108.8, 109.5, 109.9, 112.6], "iao_charge": 1.59, "iao_charge_in_the_clean_stack": 1.86}, {"atom": "Si137", "bonds_angstrom": {"O201": 1.591, "O198": 1.594, "O193": 1.595, "O188": 1.854}, "bond_angles_degrees": [98.6, 104.7, 107.7, 114.5, 115.6, 115.9], "iao_charge": 1.83, "iao_charge_in_the_clean_stack": 1.85}], "distances_across_the_defect_angstrom": {"Si118–Si137": 4.79}, "new_bonds_angstrom": {"Si118–H209": 1.47, "Si137–O188": 1.85}, "largest_move_of_a_host_atom_angstrom": {"within 5 Å": 1.49, "beyond": 0.56}, "included_correction_for_periodic_images_eV": 0.14}, {"charge": "0", "net_spin_moment_mu_B": 1, "atoms": [{"atom": "H209", "bonds_angstrom": {"Si118": 1.468}, "iao_charge": -0.19}, {"atom": "Si118", "bonds_angstrom": {"H209": 1.468, "O176": 1.601, "O194": 1.625, "O159": 1.632}, "bond_angles_degrees": [107.2, 107.7, 108.9, 109.1, 109.7, 114.2], "iao_charge": 1.59, "iao_charge_in_the_clean_stack": 1.86}, {"atom": "Si137", "bonds_angstrom": {"O201": 1.62, "O198": 1.63, "O193": 1.638}, "bond_angles_degrees": [103.4, 109.5, 116.3], "iao_charge": 1.39, "iao_charge_in_the_clean_stack": 1.85}], "distances_across_the_defect_angstrom": {"Si118–Si137": 3.7}, "new_bonds_angstrom": {"Si118–H209": 1.47}, "largest_move_of_a_host_atom_angstrom": {"within 5 Å": 0.52, "beyond": 0.32}, "hirshfeld_spins": {"Si137": 0.62}, "hyperfine_couplings_MHz": [{"atom": "Si137", "isotope": "Si-29", "isotropic": -1269.1, "principal_values": [-1381.1, -1213.5, -1212.8]}, {"atom": "O201", "isotope": "O-17", "isotropic": -104.2, "principal_values": [-122.2, -95.9, -94.6]}, {"atom": "Si118", "isotope": "Si-29", "isotropic": -109.0, "principal_values": [-121.3, -102.9, -102.7]}, {"atom": "O193", "isotope": "O-17", "isotropic": -99.2, "principal_values": [-119.0, -89.9, -88.6]}], "localised_orbitals": [{"eV": -1.02, "spin": "up", "filling": 1.0, "share_on_the_near_atoms": 0.74, "largest_shares": {"Si137": 0.4, "H209": 0.11, "O201": 0.07, "O193": 0.06}}], "included_correction_for_periodic_images_eV": 0.0, "near_atoms_angstrom": {"H209": [-0.09, 0.14, 0.33], "Si118": [0.99, 0.26, 1.32], "Si137": [-0.59, -1.06, -1.76], "O176": [2.36, 0.65, 0.58], "O194": [1.17, -1.2, 2.01], "O198": [-2.08, -0.4, -1.74], "O159": [0.59, 1.45, 2.36], "O193": [-0.65, -2.57, -1.15], "O143": [-1.99, 1.69, 2.04], "O201": [-0.14, -0.93, -3.31], "Si140": [-0.63, 2.52, 2.37], "O180": [-2.26, -2.79, 0.93], "O179": [1.69, 2.56, -2.12], "O164": [-3.45, -0.52, 1.62], "Si132": [-1.41, -3.63, -0.17], "O163": [-0.35, 3.72, 1.32], "Si121": [3.9, 0.94], "Si117": [-3.07, 0.56, -2.58], "Si130": [-2.98, 0.58, 2.71]}}, {"charge": "−1", "net_spin_moment_mu_B": 0, "atoms": [{"atom": "H209", "bonds_angstrom": {"Si137": 1.512}, "iao_charge": -0.2}, {"atom": "Si118", "bonds_angstrom": {"O176": 1.65, "O194": 1.687, "O159": 1.698, "Si137": 2.58}, "bond_angles_degrees": [100.8, 102.5, 103.4, 103.5, 105.2, 137.0], "iao_charge": 1.19, "iao_charge_in_the_clean_stack": 1.86}, {"atom": "Si137", "bonds_angstrom": {"H209": 1.512, "O193": 1.673, "O198": 1.721, "O201": 1.751, "Si118": 2.58}, "iao_charge": 1.24, "iao_charge_in_the_clean_stack": 1.85}], "distances_across_the_defect_angstrom": {"Si118–Si137": 2.58}, "new_bonds_angstrom": {"Si118–Si137": 2.58, "Si137–H209": 1.51}, "largest_move_of_a_host_atom_angstrom": {"within 5 Å": 0.49, "beyond": 0.28}, "localised_orbitals": [{"eV": -0.52, "spin": "both", "filling": 1.0, "share_on_the_near_atoms": 0.95, "largest_shares": {"Si118": 0.32, "H209": 0.26, "Si137": 0.12, "O159": 0.05}}], "included_correction_for_periodic_images_eV": 0.12}], "hydrogen's_vibrations_in_r²SCAN": {"charge": "0", "stretches_with_only_that_bond's_atoms_moving_per_cm": [{"bond": "Si118–H209", "length_angstrom": 1.469, "with_H": {"harmonic": 2247, "anharmonic_fundamental": 2167}, "with_D": {"harmonic": 1617, "anharmonic_fundamental": 1575}}], "harmonic_modes_of_its_H_with_all_other_atoms_held_per_cm": [779, 844, 2213], "their_zero_point_energy_eV": {"H": 0.238, "D": 0.168}}, "higher_forms_with_the_passivant": {"charge +1": {"r²SCAN": [{"eV_higher": 0.22, "net_spin_moment_mu_B": 0, "new_bonds_angstrom": {"Si118–H209": 1.66, "Si137–H209": 1.75}}, {"eV_higher": 0.94, "net_spin_moment_mu_B": 0, "new_bonds_angstrom": {"Si118–Si137": 2.49, "O201–H209": 0.97}}, {"eV_higher": 1.07, "net_spin_moment_mu_B": 0, "new_bonds_angstrom": {"Si118–Si137": 2.54, "O198–H209": 1.03}}, {"eV_higher": 1.26, "net_spin_moment_mu_B": 0, "new_bonds_angstrom": {"Si118–Si137": 2.54, "O176–H209": 1.02}}, {"eV_higher": 1.29, "net_spin_moment_mu_B": 0, "new_bonds_angstrom": {"Si118–Si137": 2.53, "O159–H209": 0.97}}]}, "charge 0": {"r²SCAN": [{"eV_higher": 0.11, "net_spin_moment_mu_B": 1, "new_bonds_angstrom": {"Si137–H209": 1.46}}, {"eV_higher": 0.15, "net_spin_moment_mu_B": 1, "new_bonds_angstrom": {"Si118–H209": 1.46}}]}, "charge −1": {"HSE06": [{"eV_higher": 0.14, "net_spin_moment_mu_B": 0, "new_bonds_angstrom": {"Si118–H209": 1.45}}], "r²SCAN": [{"eV_higher": 0.12, "net_spin_moment_mu_B": 0, "new_bonds_angstrom": {"Si118–H209": 1.45}}]}}, "run_times": ["r²SCAN relaxation in our DFT code, 34 runs (207 to 209 atoms): 57 to 591 s each on 16 vCPUs (AMD EPYC, AMD EPYC 9755, Intel Xeon, Intel Xeon 6975P-C).", "search of the defect's forms with the learned potential PET-MAD, 6 runs (207 to 209 atoms): 147 to 589 s each on 16 vCPUs (AMD EPYC).", "r²SCAN single point with a search for lower states in our DFT code, 7 runs (207 to 209 atoms): 113 to 579 s each on 16 vCPUs (AMD EPYC, AMD EPYC 9755, Intel Xeon, Intel Xeon 6975P-C, Intel Xeon Platinum 8259CL).", "r²SCAN rough single points on the proposed forms in our DFT code, 13 runs (207 to 209 atoms): 36 to 610 s each on 16 vCPUs (AMD EPYC, Intel Xeon, Intel Xeon 6975P-C, Intel Xeon Platinum 8259CL, Intel Xeon Platinum 8488C).", "relaxations with a learned potential, and not DFT, 17 runs (207 to 209 atoms): 6 to 15 s each on one shared H100.", "HSE06 relaxation in our DFT code, 6 runs (207 to 209 atoms): 261 to 2,165 s each on 16 vCPUs (AMD EPYC, AMD EPYC 9755, Intel Xeon).", "HSE06 single point with a search for lower states in our DFT code (208 atoms): 31 s on one H200.", "HSE06 single point with a search for lower states in our DFT code, 4 runs (207 to 208 atoms): 34 to 37 s each on one H100.", "r²SCAN relaxation in our DFT code, 23 runs (208 atoms): 12 to 35 s each on one H100.", "r²SCAN single point with a search for lower states in our DFT code, 3 runs (208 atoms): 12 to 13 s each on one H100.", "HSE06 relaxation in our DFT code, 4 runs (208 atoms): 16 to 29 s each on one H100.", "HISS single point with a search for lower states in our DFT code, 5 runs (207 to 208 atoms): 47 to 64 s each on one H100.", "TASK single point with a search for lower states in our DFT code, 4 runs (207 to 208 atoms): 11 to 14 s each on one H100.", "TASK single point with a search for lower states in our DFT code (208 atoms): 99 s on 16 vCPUs (AMD EPYC).", "r²SCAN displacements of hydrogen in our DFT code (208 atoms): 2,170 s on 16 vCPUs (Intel Xeon Platinum 8259CL).", "HSE06 single point with a search for lower states in our DFT code, 3 runs (209 atoms): 479 to 633 s each on 32 vCPUs (AMD EPYC)."]}